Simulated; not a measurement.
{"formula": "CmPdCuSi2", "space_group": "I-4m2", "property": "plasma frequency and Fermi velocity", "method": {"name": "r²SCAN", "program": "The DFT code and BoltzTraP2 26.3.1", "known_error": "In our tests on 28 metals, its plasma frequencies missed the measured ones by 13% in the median and were mostly too high, most of all in the magnets Fe and FeSn, at 1.7 and 2.6 times the measured."}, "notes": ["BoltzTraP2 interpolated the bands from 988 irreducible k-points. The sums over the Fermi surface are at 300 K, without spin–orbit coupling, averaged over magnetic domains. The plasma frequency is Drude's, unscreened. All electrons are taken to have one mean free path λ, which isn't calculated. Correlations that make electrons heavier are left out.", "In reality an actinide's 5f bands are much changed by spin–orbit coupling and by correlation, which are left out, so these figures are only a rough guide wherever those bands reach the Fermi level.", "These are the figures of the magnetic order that is given, and can change much with that order.", "The remaining notes are on the crystal's structure and ground state.", "Nearly all the compounds of Cm from which the hull is built are copies of like elements' compounds, so a missing competing phase is likelier than usual.", "r²SCAN can choose the wrong magnetic order in a metal."], "values": {"plasma_frequency_eV": 4.58, "rms_fermi_velocity_1e5_m_per_s": 6.27, "resistivity_times_mean_free_path_1e-16_ohm_m2": 15.4, "lowest_plasma_frequency_eV": 4.07, "highest_plasma_frequency_eV": 5.46, "resistivity_times_mean_free_path_along_best_axis_1e-16_ohm_m2": 11.1, "resistivity_times_mean_free_path_along_worst_axis_1e-16_ohm_m2": 19.0}, "structure": {"cell": {"a": 4.076, "c": 10.038}, "sites": [["Cm", "2a", 0, 0, 0], ["Pd", "2c", 0, 0.5, 0.25], ["Cu", "2d", 0, 0.5, 0.75], ["Si", "4e", 0, 0, 0.3828]], "relaxed_in": "r²SCAN", "starting_structure": "a calculated one, made by putting other elements into a structure from the Materials Project or the Crystallography Open Database, with its cell estimated from like compounds, by learned potentials and a fit to DFT's volumes"}, "ground_state": {"method": "r²SCAN", "program": "dft", "energy_above_hull_meV_per_atom": 0, "magnetic_order": "antiferromagnetic"}, "notes_on_the_results": {"notes": ["The plasma frequency is 4.07 eV in the ab plane and 5.46 along c, with a root mean square of 4.58. On their own k-mesh, these sums have 0.34 states per eV and atom at the Fermi level.", "The resistivity times λ is 19.0 × 10⁻¹⁶ Ω m² in the ab plane and 11.1 along c, with a harmonic mean of 15.4."]}, "run_times": {"this_property": ["r²SCAN single point with band energies, 6 runs (10 atoms, 576 k-points, spin-polarised): from 43 s (bands at 134 k-points) to 3.5 min (bands at 494 k-points) on 16 vCPUs, summing to 12 min.", "BoltzTraP2, band interpolation and Boltzmann transport, 3 runs (10 atoms, 10 bands): from 10 s (988 irreducible k-points) to 14 s (396 irreducible k-points) on 4 vCPUs (AMD EPYC), summing to 37 s.", "Together these used 3.3 vCPU-hours."]}}